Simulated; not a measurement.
{"formula": "Sr3NbN3", "space_group": "P6_3/m", "property": "band gap under pressure", "method": {"name": "r²SCAN, from cells of slightly less and more volume with the shape and atoms relaxed, at 0 K", "program": "dft", "known_error": "In our tests of r²SCAN on nine mostly stiff crystals without moments, the gap's dE/d ln V was on average 1.0 eV from the measured one and its dE/dP 7 meV per GPa, though a soft crystal's error per GPa can be many times that."}, "caution": "Some of these results are doubtful; see the notes after them.", "structure": {"cell": {"a": 7.908, "c": 5.47}, "sites": [["Sr", "6h", 0.3568, 0.1133, 0.25], ["Nb", "2c", "1/3", "2/3", 0.25], ["N", "6h", 0.1317, 0.7386, 0.25]], "relaxed_in": "r²SCAN", "starting_structure": "a calculated one from the Alexandria database"}, "values": {"gap_slope_with_pressure_meV_per_GPa": null, "gap_slope_with_log_volume_eV": null, "least_direct_gap_slope_with_log_volume_eV": -2.14, "hydrostatic_bulk_modulus_GPa": 61.2}, "ground_state": {"method": "r²SCAN", "program": "dft", "energy_above_hull_meV_per_atom": 80, "band_gap_eV": 1.09, "magnetic_order": "none"}, "notes_on_the_results": {"notes": ["With 2% less and more volume (steps of 0.02 in ln V), and the shape and atoms relaxed, the pressure changes by +1.28 and −1.17 GPa, which is a bulk modulus of 61.2 GPa. Each 1% of volume changes a by 0.36% and c by 0.29%.", "The r²SCAN gap changes by −1 meV when squeezed and by −13 meV when stretched. Those make no single slope. The squeezed side alone gives a dE/d ln V of 0.07 eV and the stretched side −0.63, and neither counts as a result.", "The least direct gap changes by +44 meV when squeezed and by −42 meV when stretched, so its dE/d ln V is −2.14 eV and its dE/dP is 35.0 meV per GPa.", "The remaining notes are on the crystal's structure and ground state.", "At its size, the gap in r²SCAN is typically 20 to 40% too narrow, by our tests, and can be under half the real one."]}, "run_times": {"this_property": ["r²SCAN relaxation in a fixed cell, 5 runs (14 atoms, 175 k-points): from 7 s (1 step) to 14 s (4 steps) on 16 vCPUs, summing to 52 s.", "r²SCAN single point with band energies, 3 runs (14 atoms, bands at 33 k-points): from 15 s to 22 s (both of those: 45 k-points) on 4 vCPUs, summing to 58 s.", "Together these used 18 vCPU-minutes."]}}